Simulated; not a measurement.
{"formula": "C16H8Cl2N2O2S2", "space_group": "P-1", "property": "band gap under pressure", "method": {"name": "r²SCAN+rVV10, from cells of slightly less and more volume with the shape and atoms relaxed, at 0 K", "program": "dft", "known_error": "In our tests of r²SCAN on nine mostly stiff crystals without moments, the gap's dE/d ln V was on average 1.0 eV from the measured one and its dE/dP 7 meV per GPa, though a soft crystal's error per GPa can be many times that."}, "notes": ["Its molecules, chains or layers are only weakly bound to one another, so the modulus, and any slope per GPa, is rough."], "caution": "The crystal's structure or ground state is in some doubt; see the notes after the results.", "structure": {"cell": {"a": 4.553, "b": 7.791, "c": 10.322, "alpha": 92.57, "beta": 100.22, "gamma": 94.64}, "sites": [["C", "2i", 0.0189, 0.036, 0.2456], ["C", "2i", 0.072, 0.6288, 0.6754], ["C", "2i", 0.0968, 0.3441, 0.2262], ["C", "2i", 0.1409, 0.1761, 0.1869], ["C", "2i", 0.1437, 0.9376, 0.6552], ["C", "2i", 0.1856, 0.7694, 0.6164], ["C", "2i", 0.4289, 0.4461, 0.039], ["C", "2i", 0.4441, 0.2596, 0.0207], ["H", "2i", 0.0564, 0.9063, 0.2137], ["H", "2i", 0.109, 0.4991, 0.6439], ["H", "2i", 0.2368, 0.045, 0.6082], ["H", "2i", 0.3456, 0.0185, 0.0725], ["O", "2i", 0.4122, 0.797, 0.0617], ["N", "2i", 0.3069, 0.1454, 0.09], ["S", "2i", 0.2451, 0.5295, 0.1618], ["Cl", "2i", 0.3776, 0.7338, 0.488]], "relaxed_in": "r²SCAN+rVV10", "starting_structure": "a measured one from the Crystallography Open Database"}, "values": {"gap_slope_with_pressure_meV_per_GPa": -136, "gap_slope_with_log_volume_eV": 1.96, "least_direct_gap_slope_with_log_volume_eV": 1.96, "hydrostatic_bulk_modulus_GPa": 14.4}, "ground_state": {"method": "r²SCAN+rVV10", "program": "dft", "energy_above_hull_meV_per_atom": 279, "band_gap_eV": 1.22, "magnetic_order": "none"}, "notes_on_the_results": {"notes": ["With 2% less and more volume (steps of 0.02 in ln V), and the shape and atoms relaxed, the pressure changes by +0.32 and −0.26 GPa, which is a bulk modulus of 14.4 GPa. Each 1% of volume changes a by 0.39%, b by 0.11% and c by 0.43%, and the angles too.", "The r²SCAN+rVV10 gap changes by −40 meV when squeezed and by +38 meV when stretched, so dE/d ln V is 1.96 eV and dE/dP is −135.9 meV per GPa.", "The gap stays direct, so the least direct gap has nearly the same slope.", "The remaining notes are on the crystal's structure and ground state.", "In our tests on crystals of molecules, so narrow a gap in r²SCAN+rVV10 was typically 25 to 40% narrower than HSE06's, which may itself be too narrow."]}, "run_times": {"this_property": ["r²SCAN+rVV10 relaxation in a fixed cell, 11 runs (32 atoms, 120 k-points): from 20 s (1 step) to 82 s (4 steps) on 16 vCPUs, summing to 8.2 min.", "r²SCAN+rVV10 single point with band energies, 3 runs (32 atoms, 30 k-points, bands at 45 k-points): 11 to 17 s each on 16 vCPUs (Intel Xeon), summing to 40 s.", "Together these used 2.4 vCPU-hours."]}}